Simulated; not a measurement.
{"formula": "Y2Pt4In3Si", "space_group": "P-4m2", "property": "optical response and colour of a metal", "method": {"name": "r²SCAN", "program": "dft", "known_error": "In our tests on 21 metals, its reflectance near 633 nm missed the measured one by 4 percentage points in the median, but by 19 to 28 in copper, TiN and AuAl₂, and in an earlier test by 38 in VN."}, "notes": ["The spectrum is that of independent particles, without local fields or spin–orbit coupling. The free electrons' damping isn't calculated, but taken as 0.1 eV. The transitions between bands are smeared by 0.1 eV, and their lifetimes, which would smooth peaks and dips, are left out.", "A reflectance is a flat surface's at normal incidence, and the colour is that of its mirror reflection in daylight. They and ε are means over polarisations. The film is free-standing and has that mean ε, and the sunlight is AM1.5G. The sphere is far smaller than the wavelength, and a value for a range is a mean over photon energy.", "The lowest plasmon is taken as the first energy at which ε₁ rises through zero with an ε₂ under 2, or under 5 if that zero is sharp. The strongest peak of energy loss can lie far higher. Over 8 eV ε₁ often grazes zero, so the plasmon can be many eV wide, and another zero could have counted. Its energy hasn't been tested against measurement."], "values": {"unscreened_plasma_energy_of_free_electrons_eV": 3.95, "least_unscreened_plasma_energy_over_polarisations_eV": 2.3, "polarisation_of_plasmon_and_onset": "across c", "lowest_plasmon_eV": 13.45, "interband_onset_eV": null, "reflectance_percent": {"450 nm": 45, "550 nm": 49, "633 nm": 58, "650 nm": 58}, "permittivity_at_633_nm": {"ε1": -5.3, "ε2": 15}, "interband_ε2": {"0.5 eV": 60, "0.75 eV": 47, "1 eV": 46, "1.25 eV": 30, "1.5 eV": 21, "2 eV": 14, "3 eV": 11, "5 eV": 7.2}, "plasmonic_quality_−ε1/ε2_at_633_nm": 0.34, "colour_CIELAB": {"L*": 76, "a*": 3, "b*": 6, "C*": 7}, "sunlight_absorbed_by_an_opaque_piece_percent": 41, "daylight_through_a_10_nm_film_percent": 32, "width_of_hyperbolic_range_eV": 0.0, "absorption_of_a_small_sphere_in_water_um2_per_um3": {"400 to 700 nm": 20, "700 to 1350 nm": 5.6}, "mean_interband_ε2_from_800_to_2500_nm": 40}, "structure": {"cell": {"a": 4.216, "c": 11.528}, "sites": [["Y", "2g", 0, 0.5, 0.2723], ["Pt", "1a", 0, 0, 0], ["Pt", "1b", 0.5, 0.5, 0], ["Pt", "2g", 0, 0.5, 0.6325], ["In", "1c", 0.5, 0.5, 0.5], ["In", "2g", 0, 0.5, 0.8592], ["Si", "1d", 0, 0, 0.5]], "relaxed_in": "r²SCAN", "starting_structure": "a guess, made by putting other elements into a known structure and scaling its cell"}, "ground_state": {"method": "r²SCAN", "program": "dft", "energy_above_hull_meV_per_atom": 229, "magnetic_order": "none"}, "notes_on_the_results": {"notes": ["The free electrons' plasma energy is 3.95 eV (4.6 across c and 2.3 along c). The plasmon is given for light polarised across c, where the crystal conducts best. That polarisation's ε₁ first rises through zero at 3.53 eV, but with an ε₂ of 8.5 that is too damped to count as a plasmon. The lowest zero that is sharp, or has little loss, is the plasmon at 13.45 eV.", "For light polarised across c, the ε₂ of the transitions between bands is already over 1 at 0.3 eV, the lowest energy that is looked at, so no onset is given. A clear window, in which it stays under 1 just above the plasmon, is looked for only where the plasmon lies under 5 eV.", "At 633 nm, depending on the polarisation, it reflects 55% across c and 63% along c, a contrast of 8 points.", "The absorption of a small sphere of it in water has no strong, clear peak between 0.5 and 5 eV, but rises to 64 μm² per μm³ by 5 eV. The sphere's plasmon needs ε₁ near −3.5 and a small ε₂.", "From 2.35 eV to 3.53 eV, ε₁ is negative for one polarisation and positive for another, and that is the widest of several such stretches. But to count as hyperbolic it has to be larger in size than ε₂ in both, and no such range is 0.05 eV wide. Within that stretch it comes nearest at 3.12 eV, where ε is −1.4 + 10i across c and 1.8 + 10i along c."]}, "run_times": {"this_property": ["r²SCAN single point with independent-particle optics (10 atoms, 300 k-points, 75-point k-mesh for the optics, 160 bands, k·p interpolation between the k-points): 84 s on 4 vCPUs (AMD EPYC)."]}}